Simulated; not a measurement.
{"formula": "Sr3RhO6", "space_group": "C2/m", "property": "relaxed structure and formation energy", "method": {"name": "r²SCAN", "program": "dft", "known_error": "On oxides and halides in our tests, it missed measured formation enthalpies by 0.07 eV per atom and volumes by 1% on average. Its competing phases and elements may have used any of our builds. Put on one zero, their energies agreed within 0.13 meV per atom in nine of ten, but about one magnetic run in fifty ended in another state."}, "notes": ["A learned potential took the relaxation's first steps, and DFT finished it. No distortion of lower symmetry was looked for, except any that an order of spins or orbitals brings, so the crystal may be unstable against one.", "The hull is built from a list of measured and predicted phases of these elements, in the same method. Most of those were relaxed by a learned potential and then loosely by DFT, which in a few left the potential's cell as it was.", "In our tests the cohesive energies of 22 transition metals missed by 0.4 eV per atom on average, and a compound carries its elements' errors in proportion.", "A label such as Sr1 counts that element's sites, in the structure's order.", "The formation energy is relative to fcc Sr (ferromagnetic in r²SCAN, unlike the real metal; the moments lower that metal by about 8 meV per Sr atom), fcc Rh and O₂ molecules.", "Its gap is called direct or indirect in the zone of the magnetic cell, which is twice as large as the crystal's primitive cell and folds its bands.", "The calculation leaves out spin–orbit coupling, which is strong on Rh, and can change or remove the moments, and with them the order and any gap.", "r²SCAN can choose the wrong magnetic order, or give one to a crystal that really has none."], "caution": "Some of these results are doubtful; see the notes after them.", "structure": {"cell": {"a": 9.997, "b": 5.842, "c": 5.994, "beta": 123.18}, "sites": [["Sr", "2a", 0, 0, 0], ["Sr", "4i", 0.2421, 0, 0.7216], ["Rh", "2d", 0, 0.5, 0.5], ["O", "4i", 0.2867, 0, 0.1835], ["O", "8j", 0.0617, 0.2689, 0.344]], "relaxed_in": "r²SCAN", "before_relaxation": {"source": "a calculated one from the Alexandria database", "space_group": "C2/m", "cell": {"a": 10.111, "b": 5.932, "c": 6.047, "beta": 123.03}, "sites": [["Sr", "2a", 0, 0, 0], ["Sr", "4i", 0.2428, 0, 0.7187], ["Rh", "2d", 0, 0.5, 0.5], ["O", "4i", 0.2865, 0, 0.1786], ["O", "8j", 0.0642, 0.2679, 0.3448]]}}, "values": {"formation_energy_eV_per_atom": -2.145, "energy_above_hull_meV_per_atom": 36, "cohesive_energy_eV_per_atom": 4.93, "band_gap_eV": 0.49, "gap_is_direct": false, "least_direct_gap_eV": 0.71, "density_g_per_cm3": 5.23, "volume_Å3_per_atom": 14.65, "magnetic_order": "antiferromagnetic", "kind_of_order_is_decided_in_this_method": true, "net_moment_μB_per_formula_unit": 0.0, "dimensions_of_bonding": 3, "is_polar": false, "nearest_neighbours_Å": {"Rh–O": 1.93, "Sr–O": 2.39}, "neighbours": {"Sr1": "6 O (4 at 2.39 and 2 at 2.44 Å) [SrO₆ octahedron, angles 82 to 98°]", "Sr2": "9 O (5 at 2.52 to 2.58 and 4 at 3.02 to 3.25 Å) [3 more O at 3.49 to 3.59 Å]", "Rh": "6 O at 1.93 Å [RhO₆ octahedron]", "O1": "1 Rh at 1.93 Å and 4 Sr (1 at 2.44, 1 at 2.55 and 2 at 3.02 Å)", "O2": "1 Rh at 1.93 Å and 4 Sr (3 at 2.39 to 2.58 and 1 at 3.25 Å)"}, "shortest_distances_of_other_pairs_Å": {"Sr–Rh": 3.49, "Sr–Sr": 3.61}, "lowest_mixture_of_other_formulas": [{"formula": "Sr2RhO4", "space_group": "I4_1/acd", "share_of_atoms": 0.7, "formation_energy_eV_per_atom": -2.217, "structure_is_from": "the Materials Project"}, {"formula": "SrO2", "space_group": "C2/c", "share_of_atoms": 0.3, "formation_energy_eV_per_atom": -2.097, "structure_is_from": "OQMD"}], "energy_above_that_mixture_meV_per_atom": 36}, "notes_on_the_results": {"notes": ["Through its 6 O, Sr1 shares faces with 2 Sr, edges with 6 Sr, and corners with 6 Rh. Through its 9 O, Sr2 shares faces with 2 Sr and 2 Rh, edges with 7 Sr and 1 Rh, and corners with 6 Sr and 1 Rh. Through its 6 O, Rh shares faces with 4 Sr, edges with 2 Sr, and corners with 8 Sr.", "The SrO₂ in the mixture lies 9 meV per atom below a measured form, which is in space group I4/mmm (COD 1010114).", "Another structure of this formula, one from Alexandria in space group R-3, lies 9 meV per atom above the crystal.", "Without a U, the gap in r²SCAN of a compound with moments on an open d shell can be several times too narrow."]}, "run_times": {"relaxation_and_ground_state": ["The learned potential PET-MAD, first guess at the structure, which DFT may not use (10 atoms): 17 s on 4 vCPUs (AMD EPYC).", "r²SCAN single point, 4 runs (10 atoms): from 8 s (5×5×5 k-mesh, light settings) to 13 s (4×4×4 k-mesh, spin-polarised) on 4 vCPUs (AMD EPYC), summing to 45 s.", "r²SCAN single point, 9 runs (spin-polarised): from 7 s (20 atoms, 64 k-points, light settings) to 19 s (20 atoms, 150 k-points) on 16 vCPUs (AMD EPYC), summing to 97 s.", "r²SCAN relaxation (10 atoms, 5×5×5 k-mesh, spin-polarised, 5 steps): 12 s on 16 vCPUs (AMD EPYC).", "r²SCAN single point with band energies, 3 runs (20 atoms, 150 k-points, spin-polarised): from 19 s (bands at 15 k-points) to 51 s (bands at 243 k-points) on 16 vCPUs (AMD EPYC), summing to 91 s.", "Together these used 57 vCPU-minutes."]}}